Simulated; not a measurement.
{"formula": "Sr3WO6", "space_group": "P2_1/c", "property": "point defect", "of": {"defect": "Ho on Sr's site", "site": ["Sr", "2a", 0, 0, 0]}, "method": {"name": "r²SCAN supercell at one k-point, searched from several starting structures in PBEsol, relaxed in VASP, given its energies by single points in our DFT code, corrected for its size, and set against HSE06's band edges, with the 4f electrons of Ho held in the core, as many as Ho³⁺ has", "program": "VASP 6.6.1 for the supercells' structures, with our DFT code for their energies, our DFT code for the band edges and the permittivity, and pydefect 0.10.1 for the correction", "known_error": "This sort of defect wasn't checked systematically, but donors' levels deeper than 0.1 eV were 0.4 eV from measured ones on average, and anion vacancies' 0.6 eV; any level at which the 4f shell of Ho gains or loses an electron is missing, and so is any charge that needs one; formation energies were 0.5 eV off for Schottky and Frenkel pairs, nearly all in halides, and a like calculation of neutral oxygen vacancies was 0.8 eV off. All those tests but the oxygen vacancies' had VASP's energies for the supercells, and not our DFT code's. The cells weren't relaxed again in our DFT code, which would usually change the energies only slightly. A capture's relaxation and emission peak are more sensitive to that."}, "notes": ["Charges from +1 to −1 were calculated, in a supercell of 80 atoms whose images lie 11.6 Å apart. There, at one mean-value k-point, away from Γ, VASP relaxed eleven defect structures with PBEsol, and then, with r²SCAN, the best at each charge that the defect held. A relaxation stops, often at its first step in the second functional, once it is predicted to gain under 4 meV more in the first or 8 meV in the second, and that gain is counted. One that runs out of steps may have up to 50 meV left. The size correction (after Kumagai and Oba) uses a static permittivity of 18 to 25 by axis.", "Only the nearest neighbours are listed, so longer bonds may be left out. In such a compound of W, HSE06's gap may be too wide as well as too narrow, and the levels' depths err with it. The edges' error also passes into the formation energies of charged states, and of those with a shallow or localised carrier.", "The remaining notes are on the crystal's structure and ground state.", "In a wide-gap oxide of Ti, V, Nb, Ta, Mo or W, the gap in r²SCAN is typically 0 to 15% below the measured edge of absorption, by our tests."], "caution": "Some of these results are doubtful; see the notes after them.", "values": {"host_band_gap_eV": 4.53, "stable_charges": [1, 0], "further_charges_may_be_stable": true, "transition_levels": [{"charges": "+1/0", "above_valence_band_eV": 3.85, "below_conduction_band_eV": 0.67, "kind": "electron localised at the defect"}], "formation_energy_with_fermi_level_at_valence_band_top_eV": {"+1": -3.38, "0": 0.48}, "formation_energy_with_fermi_level_in_mid_gap_eV": -1.11, "growth_for_these_energies": {"favours_the_defect": "most", "chemical_potentials_from_elements_at_0_K_eV": {"Ho": -4.09, "Sr": -2.26}, "in_equilibrium_with": ["elemental W", "solid Sr₂WO₅ from our own calculations", "solid Ho₂O₃ from the Materials Project"]}, "unpaired_electrons_outside_4f_shells": {"+1": 0, "0": 1}, "capture_of_a_carrier": {"charge_before": 0, "captures": "hole", "zero_phonon_line_eV": 3.85, "relaxation_energy_eV": 0.89, "mean_phonon_energy_meV": 78, "huang_rhys_factor": 11.5, "classical_barrier_to_nonradiative_capture_eV": 2.45, "emission_peak_if_radiative_eV": 2.96, "emission_width_at_300_K_eV": 0.65}}, "structure": {"cell": {"a": 5.821, "b": 6.07, "c": 10.18, "beta": 124.89}, "sites": [["Sr", "2a", 0, 0, 0], ["Sr", "4e", 0.2314, 0.0519, 0.7454], ["W", "2d", 0.5, 0, 0.5], ["O", "4e", 0.1858, 0.1731, 0.4552], ["O", "4e", 0.2697, 0.7371, 0.4355], ["O", "4e", 0.385, 0.0467, 0.2828]], "relaxed_in": "r²SCAN", "starting_structure": "a calculated one from the Materials Project"}, "ground_state": {"method": "r²SCAN", "program": "our DFT code", "energy_above_hull_meV_per_atom": 6, "magnetic_order": "none"}, "notes_on_the_results": {"notes": ["Aligned by the mean electrostatic potential, HSE06's valence-band top lies 0.74 eV below r²SCAN's, and its conduction-band bottom 0.38 eV above r²SCAN's, whose gap is 3.41 eV with the supercell's settings. These values leave out spin–orbit coupling, which narrows the ground state's gap by 0.05 eV. Unless it is said below, a deep level stays put while those edges move, so its depth changes by that edge's shift.", "The formation energies and levels are from single points in our DFT code with r²SCAN, at the same k-point, on the structures that VASP relaxed: the perfect cell's and the defect's at charges of +1, 0 and −1, and also as the trapped electron distorts it. The elements' energies are our DFT code's too, as the chemical potentials are. The structures, the spins, the orbitals that decide which states count and the relaxation that follows a capture are VASP's. So are r²SCAN's own gap and band edges above, and the energy by which the perfect crystal traps a carrier, which therefore compares only roughly with the energies here. Our DFT code holds the 4f electrons of Ho in the core too, with an f projector that was set by agreement with VASP.", "At the level (+1/0) the electron is localised on a single W (one with 6 O neighbours). Its energy is taken from the orbital that it fills, in the distorted cell with that orbital empty, since r²SCAN would spread it out, and moves with the conduction-band bottom from r²SCAN to HSE06. It isn't known whether the defect can turn negative, since no starting structure put a second electron into the first one's distortion.", "At a charge of +1, it has 6 O at 2.27 to 2.30 Å, where Sr had 6 O at 2.42 to 2.48 Å. At a charge of 0 the defect has the localised electron. 71% of its orbital is on one W. The W's 6 bonds to O, of 1.91 to 2.01 Å, lengthen by between 0.00 and 0.08 Å.", "At a charge of 0 the defect can capture a hole from the valence-band top, which frees 3.85 eV. The atoms then move, by 2.3 amu^½ Å in mass-weighted distance, and give 0.89 eV to phonons, so the emission peaks at 2.96 eV. Of that relaxation, 0.35 eV is the correction for the cell's size, mostly for the ions' polarisation beyond it. The motion and its forces are only those within the cell. By the forces that set off that motion, the phonons' mean energy is 78 meV, and so the Huang–Rhys factor is 11. That makes the band 0.62 eV wide at half its height in the cold, and 0.65 eV at 300 K. The two states' parabolas cross 2.5 eV up, which is the classical barrier to capture without light. Any error in HSE06's gap passes into these energies. Stiff modes rule the phonons' mean energy, so the Huang–Rhys factor is a lower bound. This isn't the light of a transition within Ho's own d or f shells, which wasn't calculated. The hole is taken from its band's edge, though by this method it first traps itself in this crystal, by 1.17 eV, which would lower the zero-phonon line by as much. In our tests in GaN, this method's emission peaks were 0.15 to 0.9 eV too low.", "It didn't settle on every site, so a lower one may have been missed. The 4f electrons of Ho are held in the core, so any band edge, level or trapping that they would bring is left out. At a charge of −1 the extra electrons spread widely from each of the search's usual starting structures that settled in PBEsol, whose conduction band lies too low. So four distorted starting structures were relaxed again at a k-point where that band lies 0.09 eV higher. None gave a settled structure with those electrons localised in the gap. A DX centre isn't ruled out.", "By this method an electron also traps itself in the perfect crystal, by 0.40 eV, so no more than the rest of its depth binds it to the defect.", "O₂ is taken as no richer than at 1000 K and 1 bar, and all else is at 0 K. With the Fermi level less than 3.38 eV above the valence-band top its energy is below zero, so it would form until it had pushed the Fermi level back.", "The remaining notes are on the crystal's structure and ground state.", "The crystal lies 6 meV per atom above another structure of this formula, one from the Materials Project in space group P1."]}, "run_times": {"this_property": ["Our DFT code, r²SCAN single point (20 atoms, 36 k-points): 14 s on 4 vCPUs (AMD EPYC).", "Our DFT code, HSE06 single point with band energies (20 atoms, 24 k-points, bands at 5 k-points): 94 s on 16 vCPUs (AMD EPYC).", "Our DFT code, r²SCAN single point with band energies (20 atoms, 64 k-points, bands at 4 k-points): 21 s on 4 vCPUs (AMD EPYC).", "Our DFT code, r²SCAN DFPT Γ-point phonons, permittivity and Born charges with their ground state (20 atoms, 36 k-points, further k-points of its own for the field's response): 51 s on 16 vCPUs (AMD EPYC).", "pydefect, finite-size charge corrections, 16 runs: 2 to 3 s each on 4 vCPUs, summing to 39 s.", "Our DFT code, r²SCAN single point, 4 runs (80 atoms, 1 k-point): from 22 s (charged cell) to 45 s (spin-polarised) on 16 vCPUs (Intel Xeon), summing to 2.0 min.", "Our DFT code, r²SCAN single point (80 atoms, 1 k-point): 45 s on 4 vCPUs (Intel Xeon).", "Our DFT code, r²SCAN single point with band energies (20 atoms, 64 k-points, bands at 14 k-points): 37 s on 4 vCPUs (Intel Xeon).", "Its runs, timed or not, include those on the perfect crystal, and any on an element, but not those behind its hull of competing phases."]}}